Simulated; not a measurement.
{"formula": "CaLaGaAl", "space_group": "F-43m", "property": "Bader charges", "method": {"name": "r²SCAN, with Bader's analysis of the density", "program": "our DFT code", "known_error": "In our tests on over 100 crystals, our DFT code's and VASP's mean charges of an element differed by 0.01 e in the median, and by about 0.3 e at most, in perchlorates, where our DFT code's match a calculation with all the electrons."}, "notes": ["A Bader charge is not an oxidation state: in a salt it's usually smaller, and in an alloy it also counts how the atoms share the space.", "Our own script averages the atoms' charges, and gives any maximum of the density on a bond between two like atoms of a non-metal or metalloid to those atoms.", "Electrons between the atoms, as in an electride, count as an atom's unless the density has a maximum there."], "structure": {"cell": {"a": 7.488}, "sites": [["Ca", "4a", 0, 0, 0], ["La", "4b", 0.5, 0.5, 0.5], ["Ga", "4c", 0.25, 0.25, 0.25], ["Al", "4d", 0.75, 0.75, 0.75]], "relaxed_in": "r²SCAN", "starting_structure": "a calculated one from the Alexandria database"}, "values": {"mean_charges_e": {"Ca": 1.3, "La": 1.15, "Ga": -1.24, "Al": -1.21}, "mean_basin_volumes_Å3": {"Ca": 14.8, "La": 25.6, "Ga": 31.6, "Al": 32.9}}, "ground_state": {"method": "r²SCAN", "program": "our DFT code", "energy_above_hull_meV_per_atom": 119, "magnetic_order": "none"}, "run_times": {"this_property": ["Our DFT code, r²SCAN single point with Bader charges (4 atoms, 2,000 k-points): 17 s on 4 vCPUs (Intel Xeon)."]}}